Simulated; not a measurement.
{"formula": "TiMo(PO4)3", "space_group": "R3c", "property": "altermagnetism and spin splitting", "method": {"name": "r²SCAN+U (U = 1.4 eV on Ti and 2.7 eV on Mo)", "program": "dft", "known_error": "Its classing of a given order agreed with a second analysis for all 137 antiferromagnets in our tests, and r²SCAN overstated the largest splitting by 40% in the one metal that we set against photoemission (Yang et al., arXiv:2405.12575)."}, "notes": ["These values belong to the calculated collinear order, which may well not be the real one, and another order would have others.", "In the calculated order, spins are opposed in all of the Mo–Mo pairs at 6.13 Å and in none at 8.63 Å. The real crystal's pattern can be another.", "The splittings leave out spin–orbit coupling, and are between each band and the same band of the other spin at its k-point. Bands are paired in order of energy, which understates a splitting where they cross.", "A mean splitting is over a k-mesh with points where symmetry allows no splitting, which in our tests made it typically 5% too low, and can hide most of a small one.", "The remaining notes are on the crystal's structure and ground state.", "The gap in r²SCAN+U may be too narrow, but a U on Mo or W can also open a gap in a crystal that is really a metal.", "r²SCAN+U can choose the wrong magnetic order, or give one to a crystal that really has none.", "A U can give moments to a compound with one d electron that really has none, as it does the metal SrVO₃, and VO₂, whose ions really pair."], "caution": "The crystal's structure or ground state is in some doubt; see the notes after the results.", "structure": {"cell": {"a": 8.633, "c": 21.44}, "sites": [["Ti", "6a", 0, 0, -0.0004], ["Mo", "6a", 0, 0, 0.2201], ["P", "18b", 0.0029, 0.2859, 0.1096], ["O", "18b", 0.0205, 0.1927, 0.0527], ["O", "18b", 0.0283, 0.1961, 0.772], ["O", "18b", 0.1573, 0.468, 0.8361], ["O", "18b", 0.1657, 0.4708, 0.1157]], "relaxed_in": "r²SCAN+U (U = 1.4 eV on Ti and 2.7 eV on Mo)", "starting_structure": "a calculated one from the Materials Project"}, "values": {"is_altermagnet": true, "largest_spin_moment_within_a_sphere_μB": 0.56, "wave_type": "g", "mean_splitting_in_the_top_1_eV_of_filled_states_eV": 0.0, "mean_splitting_in_the_bottom_1_eV_of_empty_states_eV": 0.006, "largest_splitting_in_those_filled_states_eV": 0.001, "is_clearly_below_other_sorts_of_order": false, "best_other_order_less_best_altermagnet_meV_per_magnetic_atom": 0.1}, "ground_state": {"method": "r²SCAN+U", "program": "dft", "energy_above_hull_meV_per_atom": 19, "magnetic_order": "antiferromagnetic", "kind_of_order_is_decided_in_this_method": false}, "notes_on_the_results": {"notes": ["It is an altermagnet, of g-wave type. No translation or inversion takes one spin's atoms to the other's, but a glide reflection does. So the two spins' bands are split, with a sign that changes across four surfaces through Γ. Of the orders that were searched, the best that isn't an altermagnet lies within 0.5 meV per Mo of it, which is too close to rank. That compares the best order of each sort on the structure and k-points of the search's rougher runs, and so leaves out what each gains by relaxing. An order that alternates from cell to cell is no altermagnet. For each of the 3 distinct ways to double the cell, the one that is most like this order was also run, with no atom moved from this order's own relaxed structure. The lowest of those, which alternates across the (012) planes, lies within 0.5 meV per Mo of it, which is too close to rank. The energy that is given for the best other order counts the lowest of the doubled cells too.", "The remaining notes are on the crystal's structure and ground state.", "The magnetic order is undecided, since the lowest states are too close to rank with confidence.", "The gap depends on the order: in r²SCAN+U and on the same k-points, another state, with a net moment of 1.0 μB per formula unit, has a gap that is 0.32 eV narrower."]}, "run_times": {"this_property": ["r²SCAN+U single point, 4 runs (spin-polarised): from 26 s (34 atoms, 4×4×4 k-mesh) to 2.4 min (68 atoms, 32 k-points) on 16 vCPUs (AMD EPYC), summing to 5.1 min."]}}